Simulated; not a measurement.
{"formula": "Zr5ZnSb2", "space_group": "I4/mcm", "property": "optical response and colour of a metal", "method": {"name": "r²SCAN", "program": "dft", "known_error": "In our tests on 21 metals, its reflectance near 633 nm missed the measured one by 4 percentage points in the median, but by 19 to 28 in copper, TiN and AuAl₂, and in an earlier test by 38 in VN."}, "notes": ["The spectrum is that of independent particles, without local fields or spin–orbit coupling. The free electrons' damping isn't calculated, but taken as 0.1 eV. The transitions between bands are smeared by 0.1 eV, and their lifetimes, which would smooth peaks and dips, are left out.", "A reflectance is a flat surface's at normal incidence, and the colour is that of its mirror reflection in daylight. They and ε are means over polarisations. The film is free-standing and has that mean ε, and the sunlight is AM1.5G. The sphere is far smaller than the wavelength, and a value for a range is a mean over photon energy. The dip is the lowest clear local minimum from 390 to 750 nm, and its place is only rough.", "The lowest plasmon is taken as the first energy at which ε₁ rises through zero with an ε₂ under 2, or under 5 if that zero is sharp. The strongest peak of energy loss can lie far higher. Over 8 eV ε₁ often grazes zero, so the plasmon can be many eV wide, and another zero could have counted. Its energy hasn't been tested against measurement."], "structure": {"cell": {"a": 11.105, "c": 5.547}, "sites": [["Zr", "4b", 0, 0.5, 0.25], ["Zr", "16k", 0.0764, 0.2142, 0], ["Zn", "4a", 0, 0, 0.25], ["Sb", "8h", 0.1633, 0.6633, 0]], "relaxed_in": "r²SCAN", "starting_structure": "a guess, made by putting other elements into another crystal's structure, and relaxing or resizing it with learned potentials"}, "values": {"unscreened_plasma_energy_of_free_electrons_eV": 2.67, "least_unscreened_plasma_energy_over_polarisations_eV": 2.05, "polarisation_of_plasmon_and_onset": "along c", "lowest_plasmon_eV": 16.98, "interband_onset_eV": null, "reflectance_percent": {"450 nm": 40, "550 nm": 43, "633 nm": 53, "650 nm": 55}, "permittivity_at_633_nm": {"ε1": -3.3, "ε2": 14}, "dip_in_reflectance": {"wavelength_nm": 400, "reflectance_percent": 37}, "interband_ε2": {"0.5 eV": 70, "0.75 eV": 46, "1 eV": 37, "1.25 eV": 33, "1.5 eV": 24, "2 eV": 13, "3 eV": 10, "5 eV": 8.8}, "plasmonic_quality_−ε1/ε2_at_633_nm": 0.24, "colour_CIELAB": {"L*": 73, "a*": 6, "b*": 6, "C*": 8}, "sunlight_absorbed_by_an_opaque_piece_percent": 45, "daylight_through_a_10_nm_film_percent": 37, "width_of_hyperbolic_range_eV": 0.0, "absorption_of_a_small_sphere_in_water_um2_per_um3": {"400 to 700 nm": 19, "700 to 1350 nm": 5.4}, "mean_interband_ε2_from_800_to_2500_nm": 40}, "ground_state": {"method": "r²SCAN", "program": "dft", "energy_above_hull_meV_per_atom": 0, "magnetic_order": "none"}, "notes_on_the_results": {"notes": ["The free electrons' plasma energy is 2.67 eV (2.1 across c and 3.6 along c). The plasmon is given for light polarised along c, where the crystal conducts best. That polarisation's ε₁ first rises through zero at 2.26 eV, but with an ε₂ of 12 that is too damped to count as a plasmon. The lowest zero that is sharp, or has little loss, is the plasmon at 16.98 eV.", "Up to 8 eV, the mean ε₂ of the transitions between bands has local peaks of 12 at 3.5 eV and 11 at 7.0 eV. For light polarised along c, the ε₂ of the transitions between bands is already over 1 at 0.3 eV, the lowest energy that is looked at, so no onset is given. A clear window, in which it stays under 1 just above the plasmon, is looked for only where the plasmon lies under 5 eV.", "The absorption of a small sphere of it in water has no strong, clear peak between 0.5 and 5 eV, but rises to 52 μm² per μm³ by 5 eV. The sphere's plasmon needs ε₁ near −3.5 and a small ε₂.", "From 4.65 eV to 5.78 eV, ε₁ is negative for one polarisation and positive for another, and that is the widest of several such stretches. But to count as hyperbolic it has to be larger in size than ε₂ in both, and no such range is 0.05 eV wide. Within that stretch it comes nearest at 5.40 eV, where ε is 1.9 + 9.5i across c and −1.7 + 8.6i along c."]}, "run_times": {"this_property": ["r²SCAN single point with independent-particle optics (16 atoms, 180 k-points, 90-point k-mesh for the optics, 251 bands, k·p interpolation between the k-points): 3.0 min on 4 vCPUs (AMD EPYC)."]}}